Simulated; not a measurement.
{"formula": "CaPt2AlSn", "space_group": "P4/nmm", "property": "optical response and colour of a metal", "method": {"name": "r²SCAN", "program": "dft", "known_error": "In our tests on 21 metals, its reflectance near 633 nm missed the measured one by 4 percentage points in the median, but by 19 to 28 in copper, TiN and AuAl₂, and in an earlier test by 38 in VN."}, "notes": ["The spectrum is that of independent particles, without local fields or spin–orbit coupling. The free electrons' damping isn't calculated, but taken as 0.1 eV. The transitions between bands are smeared by 0.1 eV, and their lifetimes, which would smooth peaks and dips, are left out.", "A reflectance is a flat surface's at normal incidence, and the colour is that of its mirror reflection in daylight. They and ε are means over polarisations. The film is free-standing and has that mean ε, and the sunlight is AM1.5G. The sphere is far smaller than the wavelength, and a value for a range is a mean over photon energy.", "The lowest plasmon is taken as the first energy at which ε₁ rises through zero with an ε₂ under 2, or under 5 if that zero is sharp. The strongest peak of energy loss can lie far higher. Over 8 eV ε₁ often grazes zero, so the plasmon can be many eV wide, and another zero could have counted. Its energy hasn't been tested against measurement."], "values": {"unscreened_plasma_energy_of_free_electrons_eV": 4.53, "least_unscreened_plasma_energy_over_polarisations_eV": 3.42, "polarisation_of_plasmon_and_onset": "across c", "lowest_plasmon_eV": 14.18, "interband_onset_eV": null, "reflectance_percent": {"450 nm": 42, "550 nm": 62, "633 nm": 70, "650 nm": 71}, "permittivity_at_633_nm": {"ε1": -11, "ε2": 11}, "interband_ε2": {"0.5 eV": 100, "0.75 eV": 46, "1 eV": 34, "1.25 eV": 25, "1.5 eV": 20, "2 eV": 9.7, "3 eV": 6.2, "5 eV": 6.3}, "plasmonic_quality_−ε1/ε2_at_633_nm": 1.1, "colour_CIELAB": {"L*": 83, "a*": 1, "b*": 19, "C*": 19}, "sunlight_absorbed_by_an_opaque_piece_percent": 34, "daylight_through_a_10_nm_film_percent": 44, "width_of_hyperbolic_range_eV": 0.0, "absorption_of_a_small_sphere_in_water_um2_per_um3": {"400 to 700 nm": 31, "700 to 1350 nm": 4.7}, "mean_interband_ε2_from_800_to_2500_nm": 39}, "structure": {"origin_choice": 2, "cell": {"a": 4.233, "c": 11.31}, "sites": [["Ca", "2c", 0.25, 0.25, 0.2642], ["Pt", "2a", 0.75, 0.25, 0], ["Pt", "2c", 0.25, 0.25, 0.6225], ["Al", "2b", 0.75, 0.25, 0.5], ["Sn", "2c", 0.25, 0.25, 0.8575]], "relaxed_in": "r²SCAN", "starting_structure": "a guess, made by putting other elements into a known structure and scaling its cell"}, "ground_state": {"method": "r²SCAN", "program": "dft", "energy_above_hull_meV_per_atom": 118, "magnetic_order": "none"}, "notes_on_the_results": {"notes": ["The free electrons' plasma energy is 4.53 eV (5.0 across c and 3.4 along c). The plasmon is given for light polarised across c, where the crystal conducts best. That polarisation's ε₁ first rises through zero at 3.29 eV, but with an ε₂ of 6.8 that is too damped to count as a plasmon. The lowest zero that is sharp, or has little loss, is the plasmon at 14.18 eV. By axis, the lowest plasmons are: none under 8 eV (a zero at 3.29 eV is too damped) across c and 2.90 eV along c.", "Up to 8 eV, the mean ε₂ of the transitions between bands has a local peak of 8.3 at 3.9 eV. For light polarised across c, the ε₂ of the transitions between bands is already over 1 at 0.3 eV, the lowest energy that is looked at, so no onset is given. A clear window, in which it stays under 1 just above the plasmon, is looked for only where the plasmon lies under 5 eV.", "At 633 nm, depending on the polarisation, it reflects 67% across c and 76% along c, a contrast of 9 points.", "Between 0.5 and 5 eV, a small sphere of it in water absorbs with its most prominent peak at 2.66 eV, where its cross-section for each volume is 47 μm² per μm³ and ε is −3.1 + 3.8i for the polarisation that absorbs most. By 5 eV that cross-section has risen further, to 70. The sphere's plasmon needs ε₁ near −3.5 and a small ε₂.", "From 5.20 eV to 5.60 eV, ε₁ is negative for one polarisation and positive for another, and that is the widest of several such stretches. But to count as hyperbolic it has to be larger in size than ε₂ in both, and no such range is 0.05 eV wide. Within that stretch it comes nearest at 5.44 eV, where ε is 0.28 + 5.5i across c and −2.2 + 5.7i along c."]}, "run_times": {"this_property": ["r²SCAN single point with independent-particle optics (10 atoms, 300 k-points, 75-point k-mesh for the optics, 157 bands, k·p interpolation between the k-points): 78 s on 4 vCPUs (AMD EPYC)."]}}